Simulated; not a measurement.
{"formula": "La4NiCo3O12", "space_group": "P-1", "property": "electric field gradients and quadrupole couplings", "method": {"name": "r²SCAN+U (U = 2.4 eV on Ni and 2.3 eV on Co)", "program": "our DFT code", "known_error": "In our tests on 74 crystals, none a known magnet or with a U, 83 quadrupole couplings lay typically 10% from the measured ones, but small ones can be far off, and in four salts with nearly degenerate d orbitals Fe's Mössbauer splittings were mostly 1.6 to 3 times too large."}, "notes": ["The gradients are for atoms at rest. Vzz is the tensor's principal value of largest size. A coupling is the size of eQVzz/h, for the isotope's tabulated quadrupole moment Q (Stone, IAEA, INDC(NDS)-0833, 2021). A site's number counts its element's sites in the structure's order.", "The gradient at Ni is less sure than the known error says. In our repeats of gradients over 0.3 × 10²¹ V/m² that passed our other checks, our DFT code's and VASP's sizes differed by over a quarter at 17 of 48 sites of Ni and 12 of 44 of Ir, against 4% of all others.", "The gradients are those of the magnetic state, whose order, uneven filling of the orbitals or slight distortion can give a site a gradient or an asymmetry that the structure's symmetry forbids. Where it makes a site's atoms differ, the largest is given. An NQR line leaves out the hyperfine field of that order, which would split it.", "The remaining notes are on the crystal's structure and ground state.", "In our tests on oxides, the gap in r²SCAN with a U missed measured ones by 0.5 eV on average, and was about as often too wide as too narrow.", "r²SCAN+U can choose the wrong magnetic order, or give one to a crystal that really has none."], "caution": "Some of these results are doubtful; see the notes after them.", "structure": {"cell": {"a": 5.421, "b": 5.471, "c": 7.757, "alpha": 89.96, "beta": 90.13, "gamma": 90.68}, "sites": [["La", "2i", 0.0172, 0.5003, 0.249], ["La", "2i", 0.4788, 0.9928, 0.7513], ["Ni", "1a", 0, 0, 0], ["Co", "1b", 0, 0, 0.5], ["Co", "1e", 0.5, 0.5, 0], ["Co", "1h", 0.5, 0.5, 0.5], ["O", "2i", 0.0058, 0.0637, 0.744], ["O", "2i", 0.2215, 0.7318, 0.5363], ["O", "2i", 0.2376, 0.7204, 0.9659], ["O", "2i", 0.2765, 0.2294, 0.4677], ["O", "2i", 0.277, 0.2402, 0.0364], ["O", "2i", 0.4946, 0.5662, 0.2435]], "relaxed_in": "r²SCAN+U (U = 2.4 eV on Ni and 2.3 eV on Co)", "starting_structure": "a guess, made by putting other elements into another crystal's structure, and relaxing or resizing it with learned potentials"}, "values": {"sites": {"La1": {"Vzz_1e21_V_per_m2": -10.9, "asymmetry": 0.23, "isotope": "139La", "quadrupole_coupling_size_MHz": 54.1, "highest_NQR_line_MHz": 11.5}, "La2": {"Vzz_1e21_V_per_m2": -9.14, "asymmetry": 0.31, "isotope": "139La", "quadrupole_coupling_size_MHz": 45.5, "highest_NQR_line_MHz": 9.66}, "Ni": {"Vzz_1e21_V_per_m2": -2.09, "asymmetry": 0.83, "isotope": "61Ni", "quadrupole_coupling_size_MHz": 8.2, "highest_NQR_line_MHz": 4.54}, "Co1": {"Vzz_1e21_V_per_m2": 4.03, "asymmetry": 0.86, "Vzz_axis": "towards a neighbouring O", "isotope": "59Co", "quadrupole_coupling_size_MHz": 40.9, "highest_NQR_line_MHz": 8.06}, "Co2": {"Vzz_1e21_V_per_m2": -11.9, "asymmetry": 0.79, "Vzz_axis": "at 75° to its shortest bond (to O)", "isotope": "59Co", "quadrupole_coupling_size_MHz": 121, "highest_NQR_line_MHz": 24.2}, "Co3": {"Vzz_1e21_V_per_m2": 15.8, "asymmetry": 0.23, "Vzz_axis": "towards a neighbouring O", "isotope": "59Co", "quadrupole_coupling_size_MHz": 160, "highest_NQR_line_MHz": 34.1}, "O1": {"Vzz_1e21_V_per_m2": 7.81, "asymmetry": 0.05, "isotope": "17O", "quadrupole_coupling_size_MHz": 4.84, "highest_NQR_line_MHz": 1.45}, "O2": {"Vzz_1e21_V_per_m2": 7.47, "asymmetry": 0.19, "isotope": "17O", "quadrupole_coupling_size_MHz": 4.62, "highest_NQR_line_MHz": 1.38}, "O3": {"Vzz_1e21_V_per_m2": 10.1, "asymmetry": 0.19, "isotope": "17O", "quadrupole_coupling_size_MHz": 6.27, "highest_NQR_line_MHz": 1.87}, "O4": {"Vzz_1e21_V_per_m2": 7.12, "asymmetry": 0.1, "isotope": "17O", "quadrupole_coupling_size_MHz": 4.41, "highest_NQR_line_MHz": 1.32}, "O5": {"Vzz_1e21_V_per_m2": 9.89, "asymmetry": 0.21, "isotope": "17O", "quadrupole_coupling_size_MHz": 6.12, "highest_NQR_line_MHz": 1.82}, "O6": {"Vzz_1e21_V_per_m2": 9.89, "asymmetry": 0.12, "isotope": "17O", "quadrupole_coupling_size_MHz": 6.12, "highest_NQR_line_MHz": 1.83}}}, "ground_state": {"method": "r²SCAN+U", "program": "our DFT code", "energy_above_hull_meV_per_atom": 2, "magnetic_order": "ferromagnetic", "kind_of_order_is_decided_in_this_method": false}, "notes_on_the_results": {"notes": ["By Löwdin's projections, Co1's d orbitals hold 7.21 electrons, and dxy + dx²−y² − (dxz + dyz)/2 − dz² is +0.08, with z along the axis of Vzz; Co2's d orbitals hold 7.08 electrons, and dxy + dx²−y² − (dxz + dyz)/2 − dz² is −0.45, with z along the axis of Vzz; Co3's d orbitals hold 6.91 electrons, and dxy + dx²−y² − (dxz + dyz)/2 − dz² is +0.66, with z along the axis of Vzz. These counts move charge from anions to cations, so they compare only between sites with like neighbours, and to about 0.03 electron. A positive imbalance makes Vzz more positive, but uneven p orbitals, which aren't counted, often outweigh it.", "Where the asymmetry is near 1, Vzz's sign and axis say little.", "The remaining notes are on the crystal's structure and ground state.", "The electrons with a U may settle in several states, and this is the lowest that a search found in this cell."]}, "run_times": {"this_property": ["Our DFT code, r²SCAN+U single point with electric field gradients (20 atoms, 196 k-points, spin-polarised): 1.8 min on 16 vCPUs (AMD EPYC).", "Our DFT code, r²SCAN+U single point (20 atoms, 196 k-points, spin-polarised): 1.9 min on 16 vCPUs (AMD EPYC).", "Together these used 60 vCPU-minutes."]}}